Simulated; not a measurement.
{"formula": "C9H13NOS2", "space_group": "P2_1/m", "property": "effective masses", "method": {"name": "r²SCAN+rVV10 without spin–orbit coupling or phonons, as the bare bands' conductivity masses, averaged over each edge's carriers at 300 K", "program": "The DFT code and BoltzTraP2 26.3.1"}, "notes": ["A carrier's mass is the harmonic mean over directions.", "The distance to the next band is the least at one k-point, among the states within 0.1 eV of the edge.", "A density-of-states mass gives the effective density of states at 300 K, and can lie under the conductivity mass where a band isn't parabolic.", "Values are capped at 50 mₑ. A heavier mass is only rough, and the interpolation's noise can make it far too light.", "Coordinates of k are in the reciprocal axes of the conventional cell.", "The remaining notes are on the crystal's structure and ground state.", "In a crystal of molecules, the gap in r²SCAN+rVV10 was typically 35 to 45% narrower than by G₀W₀ in our tests."], "caution": "Some of these results are doubtful; see the notes after them.", "values": {"electron_mass_mₑ": 10, "electron_masses_by_direction_mₑ": {"along a": 5.8, "along b": 8.7, "normal to the ab plane": "over 50"}, "electron_density_of_states_mass_mₑ": 12, "effective_density_of_conduction_states_at_300_K_per_cm3": 9.8e+20, "conduction_bottom_at": "near k = (0.5, 0.41, 0)", "distance_to_the_next_conduction_band_eV": 0.0, "hole_mass_mₑ": 12, "hole_masses_by_direction_mₑ": {"along a": 7.4, "along b": 9.3, "normal to the ab plane": "over 50"}, "hole_density_of_states_mass_mₑ": 10, "effective_density_of_valence_states_at_300_K_per_cm3": 8e+20, "valence_top_at": "zone-boundary point k = (0.5, 0, −0.5)", "distance_to_the_next_valence_band_eV": 0.0}, "structure": {"cell": {"a": 7.223, "b": 6.88, "c": 10.226, "beta": 108.2}, "sites": [["C", "2e", 0.0943, 0.25, 0.1901], ["C", "2e", 0.184, 0.25, 0.0754], ["C", "2e", 0.709, 0.25, 0.5038], ["C", "2e", 0.772, 0.25, 0.2354], ["C", "2e", 0.8089, 0.25, 0.0006], ["C", "4f", 0.1945, 0.5655, 0.6773], ["C", "4f", 0.3253, 0.5674, 0.5854], ["H", "2e", 0.6141, 0.25, 0.5687], ["H", "2e", 0.6217, 0.25, 0.1668], ["H", "2e", 0.8597, 0.25, 0.5735], ["H", "4f", 0.0416, 0.5577, 0.6143], ["H", "4f", 0.2255, 0.0617, 0.745], ["H", "4f", 0.2756, 0.1213, 0.0838], ["H", "4f", 0.2988, 0.0632, 0.5215], ["H", "4f", 0.4785, 0.5628, 0.6494], ["O", "2e", 0.1881, 0.25, 0.3107], ["N", "2e", 0.8906, 0.25, 0.1406], ["S", "2e", 0.575, 0.25, 0.9117], ["S", "2e", 0.9848, 0.25, 0.9166]], "relaxed_in": "r²SCAN+rVV10", "starting_structure": "a measured one from the Crystallography Open Database"}, "ground_state": {"method": "r²SCAN+rVV10", "program": "dft", "energy_above_hull_meV_per_atom": 122, "magnetic_order": "none"}, "notes_on_the_results": {"notes": ["Electrons, whose edge lies at a point near k = (0.5, 0.41, 0): 5.81 mₑ along a, 8.71 along b and 140 normal to the ab plane, with a harmonic mean of 10.2. Their density-of-states mass, with all bands and valleys, is 11.5 mₑ. At the edge's own wavevector, the next band lies 0.03 eV higher. Among the states within 0.1 eV of the edge, that vertical distance falls to zero.", "Holes, whose edge lies at the zone-boundary point k = (0.5, 0, −0.5): 7.42 mₑ along a, 9.31 along b and 76 normal to the ab plane, with a harmonic mean of 11.8. Their density-of-states mass, with all bands and valleys, is 10.1 mₑ. At the edge's own wavevector, the next band lies 0.29 eV lower. Among the states within 0.1 eV of the edge, that vertical distance falls to zero.", "HSE06 puts the valence top at Γ, so the holes' masses may differ from these.", "A check of the slopes at some points suggests that the interpolation makes the holes about 12% too heavy.", "The remaining notes are on the crystal's structure and ground state.", "Its volume ends 7% smaller than in the measured structure from which it began. The calculation leaves out thermal and zero-point expansion."], "on_the_method": {"known_error": "We have no test on crystals of molecules or on bands as narrow as its electrons' and holes', whose masses depend strongly on the functional, and whose real carriers often hop as small polarons."}}, "run_times": {"this_property": ["r²SCAN+rVV10 single point with band energies, 6 runs (52 atoms, 24 k-points): from 6 s (bands at 2 k-points) to 30 s (bands at 320 k-points) on 16 vCPUs (AMD EPYC), summing to 1.9 min.", "BoltzTraP2, band interpolation and Boltzmann transport (52 atoms, 5 bands, 281 irreducible k-points): 4 s on 4 vCPUs (AMD EPYC).", "Together these used 30 vCPU-minutes."]}}